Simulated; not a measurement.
{"formula": "Sc4AuGeC2", "space_group": "P-6m2", "property": "Bader charges", "method": {"name": "r²SCAN, with Bader's analysis of the density", "program": "our DFT code", "known_error": "In our tests on over 100 crystals, our DFT code's and VASP's mean charges of an element differed by 0.01 e in the median, and by about 0.3 e at most, in perchlorates, where our DFT code's match a calculation with all the electrons."}, "notes": ["A Bader charge is not an oxidation state: in a salt it's usually smaller, and in an alloy it also counts how the atoms share the space.", "Our own script averages the atoms' charges, and gives any maximum of the density on a bond between two like atoms of a non-metal or metalloid to those atoms.", "Electrons between the atoms, as in an electride, count as an atom's unless the density has a maximum there.", "The values leave out spin–orbit coupling."], "caution": "The crystal's structure or ground state is in some doubt; see the notes after the results.", "values": {"mean_charges_e": {"Sc": 1.67, "Au": -1.1, "Ge": -1.21, "C": -2.2}, "mean_basin_volumes_Å3": {"Sc": 10.4, "Au": 27.9, "Ge": 28.6, "C": 17.7}}, "structure": {"cell": {"a": 3.362, "c": 13.641}, "sites": [["Sc", "2g", 0, 0, 0.3386], ["Sc", "2h", "1/3", "2/3", 0.1599], ["Au", "1a", 0, 0, 0], ["Ge", "1d", "1/3", "2/3", 0.5], ["C", "2i", "2/3", "1/3", 0.2466]], "relaxed_in": "r²SCAN", "starting_structure": "a calculated one from the Open Quantum Materials Database"}, "ground_state": {"method": "r²SCAN", "program": "our DFT code", "energy_above_hull_meV_per_atom": 55, "magnetic_order": "ferromagnetic", "kind_of_order_is_decided_in_this_method": false}, "notes_on_the_results": {"notes": ["The remaining notes are on the crystal's structure and ground state.", "The magnetic order is undecided, since a rougher run with opposed spins, which are slight within the atomic spheres, ended near or below parallel spins and wasn't followed up. DFT often gives a metal weak moments that the real one lacks, so this one's may not be real."]}, "run_times": {"this_property": ["Our DFT code, r²SCAN single point with Bader charges (8 atoms, 900 k-points, spin-polarised): 95 s on 4 vCPUs (AMD EPYC)."]}}